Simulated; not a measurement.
{"formula": "LaNiPtZn", "space_group": "R3m", "property": "optical response and colour of a metal", "method": {"name": "r²SCAN", "program": "dft", "known_error": "In our tests on 21 metals, its reflectance near 633 nm missed the measured one by 4 percentage points in the median, but by 19 to 28 in copper, TiN and AuAl₂, and in an earlier test by 38 in VN."}, "notes": ["The spectrum is that of independent particles, without local fields or spin–orbit coupling. The free electrons' damping isn't calculated, but taken as 0.1 eV. The transitions between bands are smeared by 0.1 eV, and their lifetimes, which would smooth peaks and dips, are left out.", "A reflectance is a flat surface's at normal incidence, and the colour is that of its mirror reflection in daylight. They and ε are means over polarisations. The film is free-standing and has that mean ε, and the sunlight is AM1.5G. The sphere is far smaller than the wavelength, and a value for a range is a mean over photon energy.", "r²SCAN misplaces the f levels of La, so the transitions from or to them are unreliable.", "The lowest plasmon is taken as the first energy at which ε₁ rises through zero with an ε₂ under 2, or under 5 if that zero is sharp. The strongest peak of energy loss can lie far higher. Over 8 eV ε₁ often grazes zero, so the plasmon can be many eV wide, and another zero could have counted. Its energy hasn't been tested against measurement."], "values": {"unscreened_plasma_energy_of_free_electrons_eV": 4.13, "least_unscreened_plasma_energy_over_polarisations_eV": 3.1, "polarisation_of_plasmon_and_onset": "across c", "lowest_plasmon_eV": 8.42, "interband_onset_eV": null, "reflectance_percent": {"450 nm": 53, "550 nm": 59, "633 nm": 60, "650 nm": 61}, "permittivity_at_633_nm": {"ε1": -5.7, "ε2": 20}, "interband_ε2": {"0.5 eV": 87, "0.75 eV": 45, "1 eV": 26, "1.25 eV": 21, "1.5 eV": 22, "2 eV": 19, "3 eV": 9.3, "5 eV": 6.2}, "plasmonic_quality_−ε1/ε2_at_633_nm": 0.29, "colour_CIELAB": {"L*": 81, "a*": -2, "b*": 6, "C*": 6}, "sunlight_absorbed_by_an_opaque_piece_percent": 40, "daylight_through_a_10_nm_film_percent": 26, "width_of_hyperbolic_range_eV": 0.0, "absorption_of_a_small_sphere_in_water_um2_per_um3": {"400 to 700 nm": 19, "700 to 1350 nm": 5.5}, "mean_interband_ε2_from_800_to_2500_nm": 35}, "structure": {"cell": {"a": 4.3, "c": 14.65}, "sites": [["La", "3a", 0, 0, 0], ["Ni", "3a", 0, 0, 0.1943], ["Pt", "3a", 0, 0, 0.7946], ["Zn", "3a", 0, 0, 0.5033]], "relaxed_in": "r²SCAN", "starting_structure": "a calculated one from the Alexandria database"}, "ground_state": {"method": "r²SCAN", "program": "dft", "energy_above_hull_meV_per_atom": 75, "magnetic_order": "none"}, "notes_on_the_results": {"notes": ["The free electrons' plasma energy is 4.13 eV (4.6 across c and 3.1 along c). The plasmon is given for light polarised across c, where the crystal conducts best. With the transitions between bands, the lowest plasmon lies at 8.42 eV, where that polarisation's ε₁ rises through zero and ε₂, with the free electrons' part, is 2.1. With such a loss a zero counts only if its width is under a fifth of its energy, and this one's width is 1.58 eV.", "For light polarised across c, the ε₂ of the transitions between bands is already over 1 at 0.3 eV, the lowest energy that is looked at, so no onset is given. A clear window, in which it stays under 1 just above the plasmon, is looked for only where the plasmon lies under 5 eV.", "At 633 nm, by axis, ε is −10 + 20i across c and 2.9 + 19i along c. Depending on the polarisation, it reflects 65% across c and 50% along c, a contrast of 15 points.", "The absorption of a small sphere of it in water has no strong, clear peak between 0.5 and 5 eV, but rises to 81 μm² per μm³ by 5 eV. The sphere's plasmon needs ε₁ near −3.5 and a small ε₂.", "From 2.34 eV to 3.94 eV, ε₁ is negative for one polarisation and positive for another, and that is the widest of several such stretches. But to count as hyperbolic it has to be larger in size than ε₂ in both, and no such range is 0.05 eV wide. Within that stretch it comes nearest at 3.20 eV, where ε is −3.0 + 7.1i across c and 3.9 + 11i along c."]}, "run_times": {"this_property": ["r²SCAN single point with independent-particle optics (4 atoms, 700 k-points, 175-point k-mesh for the optics, 76 bands, k·p interpolation between the k-points): 43 s on 4 vCPUs (AMD EPYC)."]}}